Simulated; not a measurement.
{"formula": "CaMg3Al8", "space_group": "P3m1", "property": "optical response and colour of a metal", "method": {"name": "r²SCAN", "program": "dft", "known_error": "In our tests on 21 metals, its reflectance near 633 nm missed the measured one by 4 percentage points in the median, but by 19 to 28 in copper, TiN and AuAl₂, and in an earlier test by 38 in VN."}, "notes": ["The spectrum is that of independent particles, without local fields or spin–orbit coupling. The free electrons' damping isn't calculated, but taken as 0.1 eV. The transitions between bands are smeared by 0.1 eV, and their lifetimes, which would smooth peaks and dips, are left out.", "A reflectance is a flat surface's at normal incidence, and the colour is that of its mirror reflection in daylight. They and ε are means over polarisations. The film is free-standing and has that mean ε, and the sunlight is AM1.5G. The sphere is far smaller than the wavelength, and a value for a range is a mean over photon energy.", "The lowest plasmon is taken as the first energy at which ε₁ rises through zero with an ε₂ under 2, or under 5 if that zero is sharp. The strongest peak of energy loss can lie far higher. Over 8 eV ε₁ often grazes zero, so the plasmon can be many eV wide, and another zero could have counted. Its energy hasn't been tested against measurement."], "structure": {"cell": {"a": 5.473, "c": 8.827}, "sites": [["Ca", "1a", 0, 0, 0], ["Mg", "1a", 0, 0, 0.3771], ["Mg", "1b", "1/3", "2/3", 0.5009], ["Mg", "1b", "1/3", "2/3", 0.863], ["Al", "1c", "2/3", "1/3", 0.4404], ["Al", "1c", "2/3", "1/3", 0.9368], ["Al", "3d", 0.4963, 0.5037, 0.1923], ["Al", "3d", 0.8374, 0.1626, 0.6826]], "relaxed_in": "r²SCAN", "starting_structure": "a calculated one from the Alexandria database"}, "values": {"unscreened_plasma_energy_of_free_electrons_eV": 5.43, "least_unscreened_plasma_energy_over_polarisations_eV": 4.79, "polarisation_of_plasmon_and_onset": "across c", "lowest_plasmon_eV": 14.0, "interband_onset_eV": null, "reflectance_percent": {"450 nm": 79, "550 nm": 78, "633 nm": 78, "650 nm": 78}, "permittivity_at_633_nm": {"ε1": -27, "ε2": 27}, "interband_ε2": {"0.5 eV": 210, "0.75 eV": 120, "1 eV": 67, "1.25 eV": 50, "1.5 eV": 40, "2 eV": 26, "3 eV": 11, "5 eV": 2.5}, "plasmonic_quality_−ε1/ε2_at_633_nm": 0.99, "colour_CIELAB": {"L*": 91, "a*": 1, "b*": 0, "C*": 1}, "sunlight_absorbed_by_an_opaque_piece_percent": 19, "daylight_through_a_10_nm_film_percent": 14, "width_of_hyperbolic_range_eV": 0.0, "absorption_of_a_small_sphere_in_water_um2_per_um3": {"400 to 700 nm": 7.4, "700 to 1350 nm": 2.0}, "mean_interband_ε2_from_800_to_2500_nm": 87}, "ground_state": {"method": "r²SCAN", "program": "dft", "energy_above_hull_meV_per_atom": 7, "magnetic_order": "none"}, "notes_on_the_results": {"notes": ["The free electrons' plasma energy is 5.43 eV (5.7 across c and 4.8 along c). The plasmon is given for light polarised across c, where the crystal conducts best. With the transitions between bands, the lowest plasmon lies at 14.00 eV, where that polarisation's ε₁ rises through zero and ε₂, with the free electrons' part, is 0.06.", "For light polarised across c, the ε₂ of the transitions between bands is already over 1 at 0.3 eV, the lowest energy that is looked at, so no onset is given. A clear window, in which it stays under 1 just above the plasmon, is looked for only where the plasmon lies under 5 eV.", "The absorption of a small sphere of it in water has no strong, clear peak between 0.5 and 5 eV, but rises to 86 μm² per μm³ by 5 eV. The sphere's plasmon needs ε₁ near −3.5 and a small ε₂."]}, "run_times": {"this_property": ["r²SCAN single point with independent-particle optics (12 atoms, 320 k-points, 72 empty bands): 67 min on 4 vCPUs (AMD EPYC)."]}}